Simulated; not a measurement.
{"formula": "BaSrAsI", "space_group": "R3m", "property": "band gap", "method": {"name": "HSE06, without phonons or spin–orbit coupling, but for the values that name the coupling", "program": "dft", "known_error": "In our tests on 150 semiconductors to which it gave 1 to 4 eV, HSE06 missed the measured gap by 0.3 eV on average, and was up to about 1 eV too narrow in ionic ones."}, "notes": ["The change that spin–orbit coupling makes to the gap is from HSE06 made self-consistent with it.", "In our tests on 16 gaps under 4 eV, HSE06 with the coupling was 0.2 eV narrower than measured on average, and it can be 1 eV narrower in an ionic crystal.", "Coordinates of k are in the reciprocal axes of the conventional cell."], "values": {"band_gap_eV": 1.97, "gap_type": "indirect", "valence_top_at": "Γ", "conduction_bottom_at": "zone-boundary point k = (0, 0.5, 1)", "least_direct_gap_eV": 2.03, "least_direct_gap_at": "zone-boundary point k = (0, 0.5, 1)", "band_gap_with_spin_orbit_eV": 1.88, "least_direct_gap_with_spin_orbit_eV": 1.99}, "structure": {"cell": {"a": 4.695, "c": 24.042}, "sites": [["Ba", "3a", 0, 0, 0], ["Sr", "3a", 0, 0, 0.4684], ["As", "3a", 0, 0, 0.7383], ["I", "3a", 0, 0, 0.2295]], "relaxed_in": "r²SCAN+rVV10", "starting_structure": "a calculated one from the Open Quantum Materials Database"}, "ground_state": {"method": "r²SCAN+rVV10", "program": "dft", "energy_above_hull_meV_per_atom": 5, "band_gap_eV": 1.58, "band_gap_with_spin_orbit_eV": 1.5, "magnetic_order": "none"}, "run_times": {"this_property": ["HSE06 single point with band energies (4 atoms, 64 k-points, bands at 3 k-points): 18 s on 16 vCPUs (Intel Xeon).", "HSE06 single point (4 atoms, 36 k-points): 6 s on 16 vCPUs (AMD EPYC).", "HSE06+SOC single point (4 atoms, 36 k-points): 39 s on 16 vCPUs (Intel Xeon).", "Together these used 17 vCPU-minutes."]}}